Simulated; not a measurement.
{"formula": "Sr2Au3In4Ga", "space_group": "P-4m2", "property": "relaxed structure and formation energy", "method": {"name": "r²SCAN", "program": "our DFT code", "known_error": "On alloys and other crystals with few anions or none in our tests, it missed measured formation enthalpies by 0.05 eV per atom and volumes by 1.5% on average. Its competing phases and elements may have used any of our builds. Put on one zero, their energies agreed within 0.13 meV per atom in nine of ten, but about one magnetic run in fifty ended in another state."}, "notes": ["A learned potential took the relaxation's first steps, and DFT finished it. No distortion of lower symmetry was looked for, except any that an order of spins or orbitals brings, so the crystal may be unstable against one.", "The values with spin–orbit coupling rest on a further run, with no atom moved. All the others leave it out. In our tests on six compounds, our DFT code and VASP differed by 0.01 eV per atom on average in the coupling's effect on the formation energy.", "The hull is built from a list of measured and predicted phases of these elements, in the same method. Most of those were relaxed by a learned potential and then loosely by DFT, which in a few left the potential's cell as it was.", "In our tests the cohesive energies of 22 transition metals missed by 0.4 eV per atom on average, and a compound carries its elements' errors in proportion.", "The states at the Fermi level are averaged over about 0.1 eV.", "A label such as Au1 counts that element's sites, in the structure's order.", "The formation energy is relative to fcc Sr (ferromagnetic in r²SCAN, unlike the real metal; the moments lower that metal by about 8 meV per Sr atom), fcc Au, tetragonal In and α-Ga.", "Our list of phases has no other structure of this formula, so none was compared."], "structure": {"cell": {"a": 4.639, "c": 11.565}, "sites": [["Sr", "2g", 0, 0.5, 0.2452], ["Au", "1a", 0, 0, 0], ["Au", "2g", 0, 0.5, 0.6358], ["In", "1c", 0.5, 0.5, 0.5], ["In", "1d", 0, 0, 0.5], ["In", "2g", 0, 0.5, 0.8693], ["Ga", "1b", 0.5, 0.5, 0]], "relaxed_in": "r²SCAN", "before_relaxation": {"source": "a calculated one from the Alexandria database", "space_group": "P-4m2", "cell": {"a": 4.601, "c": 12.039}, "sites": [["Sr", "2g", 0, 0.5, 0.2495], ["Au", "1a", 0, 0, 0], ["Au", "2g", 0, 0.5, 0.6398], ["In", "1c", 0.5, 0.5, 0.5], ["In", "1d", 0, 0, 0.5], ["In", "2g", 0, 0.5, 0.8668], ["Ga", "1b", 0.5, 0.5, 0]]}}, "values": {"formation_energy_eV_per_atom": -0.579, "energy_above_hull_meV_per_atom": 29, "cohesive_energy_eV_per_atom": 3.21, "band_gap_eV": 0.0, "states_at_fermi_level_per_eV_per_atom": 0.42, "unenhanced_sommerfeld_coefficient_mJ_per_K2_per_mol_of_atoms": 0.98, "density_g_per_cm3": 8.64, "volume_Å3_per_atom": 24.89, "magnetic_order": "none", "formation_energy_with_spin_orbit_eV_per_atom": -0.59, "band_gap_with_spin_orbit_eV": 0.0, "states_at_fermi_level_with_spin_orbit_per_eV_per_atom": 0.42, "dimensions_of_bonding": 3, "is_polar": false, "nearest_neighbours_Å": {"Au–In": 2.7, "In–Ga": 2.77, "Sr–In": 3.54}, "neighbours": {"Sr": "8 In (4 at 3.54 and 4 at 3.75 Å), 6 Au (4 at 3.56 and 2 at 3.66 Å) and 2 Ga at 3.66 Å", "Au1": "4 In at 2.77 Å, 4 Ga at 3.28 Å and 4 Sr at 3.66 Å [distorted cuboctahedron]", "Au2": "5 In (1 at 2.70 and 4 at 2.80 Å) and 4 Sr at 3.56 Å", "In1 and In2": "4 Au at 2.80 Å, 4 In at 3.28 Å and 4 Sr at 3.75 Å [distorted cuboctahedron]", "In3": "3 Au (1 at 2.70 and 2 at 2.77 Å), 2 Ga at 2.77 Å and 4 Sr at 3.54 Å", "Ga": "4 In at 2.77 Å, 4 Au at 3.28 Å and 4 Sr at 3.66 Å [distorted cuboctahedron]"}, "lowest_mixture_of_other_formulas": [{"formula": "Sr2Au3In4", "space_group": "P-62m", "share_of_atoms": 0.491, "formation_energy_eV_per_atom": -0.649, "structure_is_from": "the Materials Project"}, {"formula": "Sr4Au9In13", "space_group": "P-6m2", "share_of_atoms": 0.236, "formation_energy_eV_per_atom": -0.555, "structure_is_from": "the Materials Project"}, {"formula": "SrAuGa3", "space_group": "Cmcm", "share_of_atoms": 0.167, "formation_energy_eV_per_atom": -0.593, "structure_is_by_analogy": true}, {"formula": "SrAuIn3", "space_group": "I4mm", "share_of_atoms": 0.106, "formation_energy_eV_per_atom": -0.565, "structure_is_from": "the Materials Project"}], "energy_above_that_mixture_meV_per_atom": 29}, "notes_on_the_results": {"notes": ["No lower state came from starting with parallel spins."]}, "run_times": {"relaxation_and_ground_state": ["The learned potential PET-MAD, first guess at the structure, which DFT may not use (10 atoms): 10 s on 4 vCPUs (AMD EPYC).", "Our DFT code, r²SCAN single point, 5 runs (10 atoms): from 15 s (128 k-points, light settings) to 32 s (384 k-points) on 4 vCPUs (AMD EPYC), summing to 1.8 min.", "Our DFT code, r²SCAN relaxation (10 atoms, 144 k-points, 4 steps): 26 s on 4 vCPUs (AMD EPYC).", "Our DFT code, r²SCAN relaxation (10 atoms, 384 k-points, 6 steps): 26 s on 16 vCPUs (AMD EPYC).", "Our DFT code, r²SCAN single point with band energies (10 atoms, 196 k-points, bands at 101 k-points): 16 s on 16 vCPUs (AMD EPYC).", "Our DFT code, r²SCAN single point with density of states (10 atoms, 147 k-points, 1,176-point k-mesh for the density of states): 13 s on 16 vCPUs (AMD EPYC).", "Our DFT code, r²SCAN+SOC single point with density of states (10 atoms, 147 k-points, 1,176-point k-mesh for the density of states): 53 s on 16 vCPUs (AMD EPYC).", "Together these used 39 vCPU-minutes."]}}